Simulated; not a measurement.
{"formula": "RbAuI3", "space_group": "C2/m", "property": "point defect", "of": {"defect": "I vacancy", "site": ["I", "4i", 0.2221, 0, 0.1485]}, "method": {"name": "r²SCAN+rVV10 supercell at one k-point, searched from several starting structures in PBEsol, corrected for its size, and set against HSE06's band edges", "program": "VASP 6.6.1, with our DFT code for the band edges and the permittivity, and pydefect 0.10.1 for the correction", "known_error": "Seven anion vacancies' levels were 0.6 eV from measured ones on average; formation energies were 0.5 eV off for Schottky and Frenkel pairs, nearly all in halides, and a like calculation of neutral oxygen vacancies was 0.8 eV off."}, "notes": ["Charges from +3 to −3 were calculated, in a supercell of 50 atoms whose images lie 11.9 Å apart. There, at one mean-value k-point, away from Γ, VASP relaxed 15 defect structures with PBEsol, and then, with r²SCAN+rVV10, the best at each charge that the defect held. A relaxation stops, often at its first step in the second functional, once it is predicted to gain under 4 meV more in the first or 8 meV in the second, and that gain is counted. One that runs out of steps may have up to 50 meV left. The size correction (after Kumagai and Oba) uses a static permittivity of 6.8 to 17.4 by axis. Of two sites it is on the one that is lowest at a charge of +1, by 0.14 eV in PBEsol. Its other charges were started only there, and on another site its levels may differ."], "caution": "Some of these results are doubtful; see the notes after them.", "values": {"stable_charges": null, "transition_levels": null, "formation_energy_with_fermi_level_at_valence_band_top_eV": null, "formation_energy_with_fermi_level_in_mid_gap_eV": null}, "structure": {"cell": {"a": 13.411, "b": 7.923, "c": 8.559, "beta": 119.11}, "sites": [["Rb", "4i", 0.2265, 0, 0.7223], ["Au", "2a", 0, 0, 0], ["Au", "2d", 0, 0.5, 0.5], ["I", "4i", 0.2221, 0, 0.1485], ["I", "8j", 0.0355, 0.2625, 0.3094]], "relaxed_in": "r²SCAN+rVV10", "starting_structure": "a measured one from the Crystallography Open Database"}, "ground_state": {"method": "r²SCAN+rVV10", "program": "our DFT code", "energy_above_hull_meV_per_atom": 0, "magnetic_order": "none"}, "notes_on_the_results": {"notes": ["The band edges are HSE06's, by our DFT code, 0.9 eV apart. Aligned by the mean electrostatic potential, HSE06's valence-band top lies 0.24 eV below r²SCAN+rVV10's, and its conduction-band bottom 0.05 eV above r²SCAN+rVV10's, whose gap is 0.58 eV with the supercell's settings. These values leave out spin–orbit coupling, which narrows the ground state's gap by 0.07 eV. Unless it is said below, a deep level stays put while those edges move, so its depth changes by that edge's shift.", "The defect's levels aren't settled, since at a charge of +3 and −3 the whole cell rearranged. Started from the same rearrangement, the perfect supercell falls by 0.16 eV in PBEsol, so at the search's rough settings the crystal itself isn't stable.", "The study goes on without counting those runs of the defect, so none of the numbers below is settled. That leaves no calculated state at a charge of +3 and −3, though one there may be stable. It may lie far lower, so any formation energy below may be far too high, and any charge beyond those that were calculated is a guess. As the Fermi level rises through the gap, the defect's charge goes from +1 to 0, then −1. (+1/0) lies 0.70 eV above the valence-band top and 0.16 eV below the conduction-band bottom: its electron traps itself on and around one Au (one with 4 I neighbours). That comes from the closed shell's own orbital, counted from the band edge, which avoids the self-interaction that spreads such a carrier. This level moves with that edge, so HSE06's shift is no part of its depth. In our tests an electron that spreads this far over its neighbours came out up to 1 eV deeper than in HSE06, where that charge often wasn't stable. (0/−1) lies 0.75 eV above the valence-band top and 0.12 eV below the conduction-band bottom.", "At a charge of +1, one Au atom nearby moves 1.8 Å away from the site, and then has 2 I at 2.56 Å. At a charge of −1, one I atom nearby moves 3.5 Å, into the empty site (so that the vacancy is then on that atom's site), and then has 1 Au at 2.59 Å. At a charge of 0 the defect has the trapped electron. 26% of its orbital is on one Au, with 45% in all on four I and 6% on another Au, up to 5.9 Å away. The first Au's 4 bonds to I, of 2.67 to 2.73 Å, change by between −0.01 and +0.22 Å.", "Formation energy, not settled: 0.54 eV with the Fermi level in mid-gap (0.11 eV at the valence-band top and 0.69 eV at the conduction-band bottom), with a chemical potential, counted from the element at 0 K, of −0.17 eV for I, in equilibrium with elemental Au and solid RbI from the Materials Project. By these energies the crystal can't form from I₂ at 1000 K and 1 bar (−1.06 eV for I), so the growth that needs the least of that gas is taken, whether or not it is the best.", "At a charge of 0 the defect can capture a hole from the valence-band top, which frees 0.70 eV. Its luminescence isn't settled, since its levels aren't, so these numbers are only for information. The atoms then move, by 7.6 amu^½ Å in mass-weighted distance, and give 0.22 eV to phonons, so the emission peaks at 0.48 eV. Of that relaxation, 0.05 eV is the correction for the cell's size, mostly for the ions' polarisation beyond it. The motion and its forces are only those within the cell. By the forces that set off that motion, the phonons' mean energy is 9 meV, and so the Huang–Rhys factor is 25. That makes the band 0.10 eV wide at half its height in the cold, and 0.25 eV at 300 K. The two states' parabolas cross 0.27 eV up, which is the classical barrier to capture without light. Any error in HSE06's gap passes into these energies.", "At a charge of +3 and −3 at least one starting structure didn't settle, or rearranged the whole cell, and is left out.", "At a charge of −1 the vacancy has moved from the site that is named to a neighbouring one, which may be of another kind. Only the nearest neighbours are listed, so longer bonds may be left out.", "Another form of this crystal is 3 meV per atom lower, so this one may be unstable to a distortion that this supercell can't hold.", "The remaining notes are on the crystal's structure and ground state.", "In our tests on compounds of Rh, Ir, Pd, Pt or Au with oxygen or a halogen, so narrow a gap in r²SCAN+rVV10 was typically 45 to 65% narrower than HSE06's, which may itself be too wide."]}, "run_times": {"this_property": ["Our DFT code, r²SCAN single point, 2 runs (10 atoms): 11 s (24 k-points) and 30 s (100 k-points) on 4 vCPUs (AMD EPYC).", "Our DFT code, r²SCAN single point with band energies, 2 runs (10 atoms, 60 k-points): 12 s (bands at 59 k-points) and 18 s (bands at 118 k-points) on 16 vCPUs (AMD EPYC).", "Our DFT code, r²SCAN single point with band energies, 3 runs (10 atoms, 60 k-points): from 23 s (bands at 15 k-points) to 30 s (bands at 30 k-points) on 4 vCPUs (AMD EPYC), summing to 77 s.", "Our DFT code, HSE06 single point with band energies (10 atoms, 48 k-points, bands at 8 k-points): 2.6 min on 32 vCPUs (Intel Xeon).", "Our DFT code, r²SCAN single point with band energies (10 atoms, 48 k-points, bands at 4 k-points): 18 s on 4 vCPUs (AMD EPYC).", "Our DFT code, r²SCAN DFPT Γ-point phonons, permittivity and Born charges with their ground state (10 atoms, 100 k-points, 288-point k-mesh for the density and further k-points of its own for the field's response): 5.5 min on 16 vCPUs (Intel Xeon).", "pydefect, finite-size charge corrections, 18 runs: 1 to 3 s each on 4 vCPUs, summing to 40 s.", "Its runs, timed or not, include those on the perfect crystal, and any on an element, but not those behind its hull of competing phases."]}}